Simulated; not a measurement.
{"formula": "C2H6N4S", "space_group": "C2/c", "property": "effective masses", "method": {"name": "r²SCAN+rVV10 without spin–orbit coupling or phonons, as the bare bands' conductivity masses, averaged over each edge's carriers at 300 K", "program": "The DFT code and BoltzTraP2 26.3.1"}, "notes": ["A carrier's mass is the harmonic mean over directions.", "The distance to the next band is the least at one k-point, among the states within 0.1 eV of the edge.", "Coordinates of k are in the reciprocal axes of the conventional cell.", "The remaining notes are on the crystal's structure and ground state.", "In a crystal of molecules, the gap in r²SCAN+rVV10 was typically 35 to 45% narrower than by G₀W₀ in our tests."], "caution": "Some of these results are doubtful; see the notes after them.", "structure": {"cell": {"a": 13.436, "b": 5.314, "c": 13.514, "beta": 94.47}, "sites": [["C", "8f", 0.1604, -0.0041, 0.0879], ["C", "8f", 0.1873, 0.2846, 0.3647], ["H", "8f", 0.0419, 0.1676, 0.3349], ["H", "8f", 0.0491, 0.1986, 0.0156], ["H", "8f", 0.0577, 0.4829, 0.3686], ["H", "8f", 0.1689, 0.2904, 0.9893], ["H", "8f", 0.1793, 0.0606, 0.7992], ["H", "8f", 0.2007, 0.455, 0.6581], ["N", "8f", 0.088, 0.3159, 0.3522], ["N", "8f", 0.1236, 0.1848, 0.031], ["N", "8f", 0.2239, 0.0632, 0.3393], ["N", "8f", 0.2399, 0.4769, 0.4061], ["S", "8f", 0.0755, 0.1786, 0.6502]], "relaxed_in": "r²SCAN+rVV10", "starting_structure": "a measured one from the Crystallography Open Database"}, "values": {"electron_mass_mₑ": 2.8, "electron_masses_by_direction_mₑ": {"at 4° from [10−1]": 1.6, "at 3° from [101]": 3.1, "along b": 7.3}, "electron_density_of_states_mass_mₑ": 3.1, "effective_density_of_conduction_states_at_300_K_per_cm3": 1.4e+20, "conduction_bottom_at": "zone-boundary point k = (1, 0, 0)", "distance_to_the_next_conduction_band_eV": 0.03, "hole_mass_mₑ": 11, "hole_masses_by_direction_mₑ": {"along b": 7.5, "at 6° from a": 9.0, "at 6° from the normal to the ab plane": 25}, "hole_density_of_states_mass_mₑ": 15, "effective_density_of_valence_states_at_300_K_per_cm3": 1.4e+21, "valence_top_at": "near k = (1, 0.37, −0.08)", "distance_to_the_next_valence_band_eV": 0.0}, "ground_state": {"method": "r²SCAN+rVV10", "program": "dft", "energy_above_hull_meV_per_atom": 34, "magnetic_order": "none"}, "notes_on_the_results": {"notes": ["The remaining notes are on the crystal's structure and ground state.", "Its volume ends 6% smaller than in the measured structure from which it began. The calculation leaves out thermal and zero-point expansion."], "on_the_method": {"known_error": "We have no test on crystals of molecules or on bands as narrow as its holes', whose masses depend strongly on the functional, and whose real carriers often hop as small polarons."}}, "run_times": {"this_property": ["r²SCAN+rVV10 single point with band energies, 7 runs (52 atoms, 24 k-points): from 4 s (bands at 12 k-points) to 59 s (bands at 262 k-points) on 16 vCPUs, summing to 2.8 min.", "BoltzTraP2, band interpolation and Boltzmann transport (52 atoms, 10 bands, 511 irreducible k-points): 16 s on 4 vCPUs (AMD EPYC).", "Together these used 46 vCPU-minutes."]}}